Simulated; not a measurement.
{"material": "amorphous Pr₀.₇Al₀.₃O₁.₅ on GaN", "family": "amorphous insulators on GaN and silicon carbide", "design": {"channel": "GaN", "host": "Pr", "guest": "Al", "share": 0.3, "nitrogen": 0}, "what": "one cell of amorphous Pr₀.₇Al₀.₃O₁.₅", "formula": "Al12Pr28O60", "method": "Quenched from the melt with the learned potential PET-MAD, which also gave the vibrations, and relaxed with its cell in r²SCAN (our DFT code). The gap with vibrations is from one snapshot, so its difference from the gap at rest is noisy. A gap is at Γ. It passes over one filled level for every 20 anions, and up to as many empty ones that are spread over fewer than ten atoms. The optical permittivity is from r²SCAN in VASP.", "check_against_measurements": {"summary": "Barriers for holes were compared with 18 photoemission values from three groups, mostly of simple oxides on GaN. A change of insulator within one group's values was 0.63 eV off, against 1.03 eV for predicting no change, but among the metal oxides alone it was hardly better than predicting no change. Barriers for electrons failed the same check (1.6 eV off, no better than no change), and oxynitrides, the interface's own dipole and the other properties are unchecked.", "properties": {"barrier for holes": {"bar": "missed, with an error in a change of 0.63 eV, where 0.5 was allowed and predicting no change gives 1.03", "least_change_taken_as_resolved": "0.65 eV"}}, "failed": {"barrier for electrons": "an error in a change of 1.63 eV, against a bar of 0.50 and 1.60 for predicting no change"}}, "known_limit": "Against 12 measured cases on GaN and SiC, ten of this method's conduction edges were within about 0.8 eV, as often high as low. MgO's was about 3 eV too low, and that of an oxide of Al and Ti 1.5 eV too high. So a change in the barrier for electrons between insulators was no better than predicting none. Where our DFT code holds a lanthanide's 4f shell in the core, it uses pslibrary's PAW files with an added f projector. That projector was set by agreement with VASP, so a repeat in VASP isn't wholly independent.", "caveats": ["The learned potential treated Pr as La. DFT has Pr with its 4f shell in the core, so the edges leave out any 4f levels.", "By our own rule, a cell is partly crystallised if its cations' strongest Bragg peak is over half a perfect crystal's. Glassy ones have 0.15 to 0.4 of it, and some lie between.", "The hybrid's gaps of these glasses can miss those of real films by about 2 eV either way. Silica's is 9.9 eV against a measured 8.9 (Afanas'ev and Stesmans, 2000), and MgO's barriers on GaN are 2.3 eV for holes and 0.1 for electrons, against a measured 1.2 and 2.8 (Supardan and colleagues, 2019)."], "quench_ps": 13.8, "partly_crystallised": false, "density_g_cm3": 5.538, "optical_permittivity_zz": 3.789, "gap_ev": {"r2scan": 4.222, "hse06": 4.639, "dielectric_dependent_pbe0": 5.499, "dielectric_dependent_pbe0_with_vibrations": 5.174}, "cations": {"Al": {"anions_around": 4.0, "median_bond_angstrom": 1.768}, "Pr": {"anions_around": 6.321, "median_bond_angstrom": 2.433}}, "largest_force_left_ev_angstrom": 0.075, "structure_from_learned_potential": {"lattice_angstrom": [[11.7, 0.0, 0.0], [0.0, 11.7, 0.0], [0.0, 0.0, 11.7]], "sites_fractional": [["Al", 0.5216, 0.6427, 0.347], ["Al", 0.9235, 0.4299, 0.8563], ["Al", 0.6267, 0.5773, 0.5668], ["Pr", 0.3226, 0.1608, 0.0245], ["Pr", 0.757, 0.2237, 0.7526], ["O", 0.4331, 0.3326, 0.0368], ["O", 0.505, 0.0478, 0.6589], ["Pr", 0.7769, 0.5316, 0.1522], ["O", 0.8856, 0.4386, 0.3218], ["O", 0.9879, 0.207, 0.3368], ["O", 0.1977, 0.7131, 0.3453], ["O", 0.1379, 0.4143, 0.3589], ["O", 0.2149, 0.2396, 0.2287], ["Al", 0.4324, 0.655, 0.6416], ["O", 0.5437, 0.1278, 0.2976], ["O", 0.7116, 0.8622, 0.102], ["O", 0.2362, 0.7642, 0.1016], ["O", 0.5152, 0.0823, 0.0325], ["Pr", 0.5887, 0.3425, 0.3674], ["O", 0.0646, 0.4768, 0.8365], ["Pr", 0.719, 0.0888, 0.408], ["O", 0.8259, 0.4291, 0.7413], ["Al", 0.1272, 0.2658, 0.3505], ["O", 0.9974, 0.032, 0.5002], ["Pr", 0.0098, 0.67, 0.973], ["O", 0.9596, 0.3201, 0.1288], ["Pr", 0.5268, 0.8916, 0.5459], ["Pr", 0.3391, 0.7469, 0.9201], ["O", 0.9498, 0.7777, 0.4133], ["O", 0.9242, 0.6624, 0.1789], ["O", 0.9937, 0.2638, 0.624], ["O", 0.7408, 0.6517, 0.6205], ["O", 0.344, 0.9771, 0.4812], ["Pr", 0.4681, 0.5193, 0.1074], ["O", 0.3351, 0.0115, 0.1764], ["Pr", 0.6279, 0.2399, 0.0647], ["Pr", 0.3485, 0.1572, 0.6243], ["Pr", 0.7949, 0.8066, 0.285], ["O", 0.4302, 0.7253, 0.2569], ["O", 0.6906, 0.0473, 0.8338], ["Pr", 0.1354, 0.2839, 0.7884], ["O", 0.5208, 0.6734, 0.5022], ["O", 0.9919, 0.5702, 0.5448], ["O", 0.6479, 0.6331, 0.0124], ["O", 0.6595, 0.6476, 0.2863], ["Pr", 0.4906, 0.0016, 0.851], ["Pr", 0.1664, 0.8731, 0.4624], ["Pr", 0.3467, 0.1194, 0.3402], ["O", 0.6306, 0.9051, 0.3639], ["O", 0.721, 0.9101, 0.6168], ["Pr", 0.867, 0.4062, 0.5396], ["O", 0.0934, 0.8124, 0.6346], ["O", 0.7556, 0.2395, 0.2774], ["Al", 0.284, 0.692, 0.2247], ["O", 0.4172, 0.2785, 0.4632], ["O", 0.1158, 0.9914, 0.3033], ["O", 0.6757, 0.4629, 0.4915], ["O", 0.4608, 0.5031, 0.3482], ["O", 0.0295, 0.0931, 0.0149], ["Pr", 0.0982, 0.9269, 0.8044], ["Pr", 0.8457, 0.9771, 0.9916], ["Pr", 0.441, 0.3867, 0.8278], ["O", 0.2758, 0.5488, 0.1748], ["O", 0.7043, 0.8169, 0.8601], ["O", 0.3733, 0.1811, 0.8274], ["O", 0.8059, 0.1656, 0.0247], ["Al", 0.8901, 0.2994, 0.2629], ["Pr", 0.7338, 0.6022, 0.816], ["Pr", 0.891, 0.781, 0.6034], ["Pr", 0.0261, 0.6016, 0.3515], ["O", 0.2695, 0.9597, 0.9238], ["O", 0.8615, 0.0001, 0.2925], ["O", 0.9416, 0.2828, 0.8809], ["O", 0.5035, 0.8389, 0.9965], ["O", 0.8959, 0.9464, 0.7828], ["O", 0.0056, 0.8597, 0.9939], ["O", 0.3985, 0.555, 0.9232], ["O", 0.1917, 0.3009, 0.9736], ["O", 0.3001, 0.6053, 0.5997], ["Pr", 0.1182, 0.6127, 0.6945], ["Al", 0.9881, 0.0506, 0.3506], ["Al", 0.7476, 0.9288, 0.7617], ["Pr", 0.3067, 0.4411, 0.4788], ["O", 0.1792, 0.1964, 0.4727], ["O", 0.6226, 0.3124, 0.8645], ["O", 0.1525, 0.0956, 0.685], ["O", 0.438, 0.7861, 0.7117], ["O", 0.92, 0.6796, 0.7912], ["O", 0.8624, 0.5145, 0.964], ["Al", 0.0666, 0.1456, 0.5695], ["Al", 0.9463, 0.2177, 0.0172], ["O", 0.62, 0.4094, 0.1728], ["Al", 0.6414, 0.7816, 0.9945], ["Pr", 0.1577, 0.4029, 0.1259], ["Pr", 0.5176, 0.9347, 0.1833], ["Pr", 0.1513, 0.9442, 0.1106], ["O", 0.2876, 0.3573, 0.6726], ["O", 0.7352, 0.2314, 0.5525], ["O", 0.5326, 0.5478, 0.6854], ["O", 0.1586, 0.7299, 0.8511]]}, "structure_after_r2scan": {"lattice_angstrom": [[11.621, -0.139, 0.109], [-0.139, 11.906, 0.248], [0.109, 0.248, 11.341]], "sites_fractional": [["Al", 0.5197, 0.6424, 0.3472], ["Al", 0.9219, 0.4374, 0.8619], ["Al", 0.6321, 0.5837, 0.5678], ["Pr", 0.3301, 0.1584, 0.0249], ["Pr", 0.7458, 0.2408, 0.7644], ["O", 0.4338, 0.3274, 0.06], ["O", 0.5033, 0.0361, 0.654], ["Pr", 0.7729, 0.5411, 0.1599], ["O", 0.8877, 0.4377, 0.3163], ["O", 0.987, 0.2063, 0.3397], ["O", 0.2015, 0.7065, 0.3514], ["O", 0.1367, 0.4108, 0.3582], ["O", 0.2183, 0.2409, 0.2213], ["Al", 0.4313, 0.6395, 0.647], ["O", 0.5455, 0.1305, 0.2926], ["O", 0.7145, 0.864, 0.0962], ["O", 0.2247, 0.759, 0.1013], ["O", 0.5195, 0.082, 0.0376], ["Pr", 0.5983, 0.3441, 0.3876], ["O", 0.067, 0.48, 0.8454], ["Pr", 0.7071, 0.0832, 0.4178], ["O", 0.8284, 0.4397, 0.7404], ["Al", 0.1283, 0.266, 0.3458], ["O", 0.0036, 0.025, 0.5046], ["Pr", 0.0073, 0.6763, 0.9753], ["O", 0.9708, 0.3168, 0.125], ["Pr", 0.5154, 0.8814, 0.5481], ["Pr", 0.3418, 0.7375, 0.9204], ["O", 0.9525, 0.776, 0.4108], ["O", 0.9222, 0.6731, 0.1797], ["O", 0.9905, 0.2559, 0.6181], ["O", 0.7332, 0.6741, 0.6203], ["O", 0.3405, 0.9711, 0.4751], ["Pr", 0.4702, 0.5106, 0.1164], ["O", 0.3309, 0.0076, 0.1804], ["Pr", 0.6286, 0.2357, 0.0936], ["Pr", 0.3501, 0.154, 0.6289], ["Pr", 0.7934, 0.8118, 0.2873], ["O", 0.4308, 0.7205, 0.2485], ["O", 0.6989, 0.0525, 0.8269], ["Pr", 0.1234, 0.282, 0.7847], ["O", 0.517, 0.67, 0.5039], ["O", 0.9989, 0.5585, 0.5433], ["O", 0.6436, 0.6374, 0.0126], ["O", 0.6605, 0.6545, 0.2887], ["Pr", 0.4948, 0.002, 0.8564], ["Pr", 0.1618, 0.8721, 0.4455], ["Pr", 0.3483, 0.1226, 0.3381], ["O", 0.6182, 0.9019, 0.3626], ["O", 0.721, 0.9263, 0.5967], ["Pr", 0.8735, 0.4018, 0.5365], ["O", 0.0973, 0.8127, 0.629], ["O", 0.7562, 0.2408, 0.2817], ["Al", 0.283, 0.6859, 0.2233], ["O", 0.4199, 0.2738, 0.4647], ["O", 0.1022, 0.9928, 0.2898], ["O", 0.6884, 0.4764, 0.4939], ["O", 0.4625, 0.5024, 0.3522], ["O", 0.0348, 0.1012, 0.9999], ["Pr", 0.1028, 0.923, 0.7974], ["Pr", 0.8441, 0.9801, 0.9761], ["Pr", 0.4296, 0.3829, 0.8385], ["O", 0.2732, 0.5463, 0.1769], ["O", 0.6993, 0.8244, 0.8491], ["O", 0.3964, 0.1746, 0.8277], ["O", 0.8034, 0.1596, 0.0315], ["Al", 0.8927, 0.3007, 0.262], ["Pr", 0.7314, 0.6037, 0.8173], ["Pr", 0.8913, 0.796, 0.6054], ["Pr", 0.0278, 0.6023, 0.3466], ["O", 0.2734, 0.9608, 0.9199], ["O", 0.8502, 0.0034, 0.3068], ["O", 0.9327, 0.2902, 0.8813], ["O", 0.5011, 0.838, 0.9975], ["O", 0.8969, 0.9457, 0.7668], ["O", 0.0033, 0.8658, 0.9854], ["O", 0.3921, 0.5513, 0.9305], ["O", 0.229, 0.3126, 0.9469], ["O", 0.3004, 0.5829, 0.6089], ["Pr", 0.117, 0.6177, 0.6926], ["Al", 0.9824, 0.0523, 0.352], ["Al", 0.746, 0.9402, 0.7461], ["Pr", 0.3032, 0.4324, 0.478], ["O", 0.1836, 0.1926, 0.4693], ["O", 0.6189, 0.3252, 0.8789], ["O", 0.1534, 0.1009, 0.6928], ["O", 0.4298, 0.7675, 0.7158], ["O", 0.9206, 0.6846, 0.7892], ["O", 0.8596, 0.519, 0.9702], ["Al", 0.0675, 0.141, 0.5697], ["Al", 0.9432, 0.215, 0.0186], ["O", 0.6255, 0.4098, 0.186], ["Al", 0.6398, 0.7842, 0.9914], ["Pr", 0.1705, 0.3986, 0.106], ["Pr", 0.5126, 0.9302, 0.1847], ["Pr", 0.1528, 0.9399, 0.1004], ["O", 0.2885, 0.3433, 0.6749], ["O", 0.7205, 0.2408, 0.553], ["O", 0.5389, 0.5428, 0.6935], ["O", 0.1615, 0.7318, 0.8502]]}, "run_times": ["r²SCAN and HSE06 on the channel's crystal in our DFT code (4 atoms): 11 s on 16 vCPUs (Intel Xeon).", "melt, quench and vibrations of the glass with PET-MAD, 6 runs (100 atoms): 1,704 to 2,248 s each on 4 vCPUs (AMD EPYC).", "r²SCAN relaxation of the glass in our DFT code, 6 runs (100 atoms): 174 to 504 s each on 16 vCPUs (AMD EPYC).", "levels of the glass in our DFT code, once with HSE06 and twice with dielectric-dependent PBE0, 6 runs (100 atoms): 369 to 970 s each on 16 vCPUs (AMD EPYC, Intel Xeon).", "melt and quench of the insulator on the channel with PET-MAD, 10 runs (277 atoms): 796 to 1,995 s each on 16 vCPUs (AMD EPYC).", "r²SCAN relaxation of the stack in our DFT code, 10 runs (367 atoms): 469 to 1,145 s each on 16 vCPUs (Intel Xeon)."]}